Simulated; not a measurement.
{"material": "amorphous B₇₈H₁₂Si₁₀ at 1.685 g/cm³", "family": "covalent amorphous films", "design": {"base": "B", "second": "Si", "second_percent": 10, "third": "H", "third_percent": 12, "fourth": null, "fourth_percent": 0, "packing": 73}, "nominal_atomic_percent": {"B": 78.0, "H": 12.0, "Si": 10.0}, "method": "One cell of this glass, which learned potentials quenched from the melt and DFT then relaxed. One cell's values scatter about the glass's. Springs hindered gas molecules from forming while it was hot, and where there is Si they also hinder any O from bonding to C or H. The density is an input. So fast a quench leaves far more dangling bonds than a real film has, and the composition may really crystallise or unmix. VASP then calculated the cells in r²SCAN+rVV10 at one k-point, without spin. A cell counts as relaxed if no force is over 0.15 eV/Å. A learned potential proposes how the ions follow a strain or a field, and directions in which it slides are pinned. That can leave one cell's modulus a fifth too high. The moduli are Voigt's averages, an upper bound. Neighbours are counted within 0.4 Å of the sum of their covalent radii but not across four-membered rings, and their means are over the atoms other than hydrogen. The mean bond length averages each kind of bond's median, and leaves out bonds to hydrogen. The formation energy is from the elements' crystals and molecules, whose runs had their own cutoff and k-meshes, with no correction. The electrons' responses are plain r²SCAN's. The spectrum is of independent electrons on a finer mesh, with the empty bands raised by HSE06's shift. The index is at 633 nm, from ε∞ in a finite field, with that spectrum's dispersion. A defect's absorption can pull a cell's index below √ε∞.", "check_against_measurements": {"summary": "Against measurements on deposited films, at their measured densities, this method's mean error, and its root-mean-square error in a change, were: Young's modulus 15% high and 31% (9 cases, and 4 with no value); index 31% high and 76% (10 cases, and 7 with no value); dielectric constant κ 4% low and 23% (13 cases, and 1 with no value). Over amorphous materials of all sorts, they were 1% high and 2% for 50 bond lengths, and 1% high and 13% for 53 coordination numbers. The index did no better than predicting no change. No formation energy or thermal conductivity was compared.", "properties": {"Young's modulus": {"bar": "missed, with an error in a change of 31%, against a bar of 22% and 143% for predicting no change", "least_change_taken_as_resolved": "37%"}, "dielectric constant κ": {"bar": "missed, with an error in a change of 23%, against a bar of 15% and 40% for predicting no change", "least_change_taken_as_resolved": "27%"}, "mean bond length": {"bar": "missed, with an error in a change of 2.7% among films, against a bar of 2% and 22% for predicting no change", "least_change_taken_as_resolved": "4%"}, "mean coordination number": {"bar": "missed, with an error in a change of 13% (15% among films), against a bar of 10% and 69% for predicting no change", "least_change_taken_as_resolved": "17%"}}, "failed": {"refractive index": "an error in a change of 76%, against a bar of 3.5% and 18% for predicting no change"}}, "atoms_in_the_cell": {"B": 85, "H": 13, "Si": 11}, "density_g_per_cm3": 1.685, "youngs_modulus_gpa": 104.141, "mean_coordination": 5.573, "mean_bond_length_angstrom": 1.855, "formation_energy_ev_per_atom": 0.309, "pressure_gpa": -4.617, "bulk_modulus_gpa": 50.704, "shear_modulus_gpa": 44.978, "hse06_gap_between_levels_at_gamma_ev": 0.867, "failures": ["It gave no response to a field. Its ε∞ was very uneven or far too large, as a level in the gap can make it, and is left out."], "structure_from_the_learned_potential": {"cubic_cell_side_angstrom": 10.694, "positions_angstrom": {"B": [[7.161, 5.765, 4.52], [6.628, 4.44, 1.658], [3.925, 0.781, 10.018], [4.757, 4.101, 4.052], [9.509, 6.036, 7.055], [2.985, 1.564, 4.831], [5.252, 6.441, 8.579], [6.8, 5.501, 6.14], [8.182, 2.599, 6.419], [2.015, 7.8, 5.721], [1.375, 3.766, 3.736], [10.462, 1.595, 8.783], [10.652, 2.383, 2.828], [6.414, 6.8, 7.298], [1.826, 2.929, 6.817], [3.694, 4.599, 1.227], [5.814, 2.749, 4.461], [3.493, 2.521, 6.185], [10.053, 3.076, 9.651], [5.929, 0.827, 6.182], [5.765, 3.546, 2.874], [4.11, 6.323, 0.904], [7.343, 4.387, 8.844], [4.82, 3.623, 5.745], [2.687, 0.891, 8.763], [0.629, 8.381, 6.674], [10.338, 6.164, 5.151], [4.195, 0.86, 5.985], [9.892, 1.512, 1.395], [6.348, 2.771, 6.254], [1.911, 7.439, 7.43], [9.245, 5.562, 0.27], [7.009, 1.676, 5.1], [2.331, 10.614, 10.124], [1.058, 0.812, 9.456], [5.062, 3.463, 1.15], [8.288, 4.265, 1.097], [10.415, 2.075, 4.559], [8.643, 1.948, 4.869], [1.565, 6.532, 4.626], [0.076, 5.259, 8.014], [0.119, 7.104, 7.885], [2.789, 5.161, 9.214], [1.316, 4.555, 6.869], [7.1, 8.212, 6.707], [2.687, 5.593, 0.221], [10.368, 4.73, 6.25], [3.982, 3.607, 2.606], [3.535, 3.541, 9.123], [7.326, 4.007, 7.083], [4.149, 6.248, 9.822], [1.337, 1.503, 7.819], [8.738, 4.119, 10.023], [8.316, 8.498, 5.623], [4.387, 4.95, 8.611], [2.49, 6.091, 6.279], [0.373, 7.825, 5.023], [7.327, 7.394, 4.821], [4.921, 2.0, 7.158], [6.134, 5.158, 3.335], [5.277, 1.114, 4.533], [2.852, 2.418, 7.957], [6.055, 6.879, 3.683], [5.335, 5.077, 0.529], [10.353, 4.736, 9.625], [2.948, 3.05, 3.83], [5.817, 5.07, 9.559], [1.757, 5.796, 7.985], [4.276, 2.022, 8.81], [9.108, 3.009, 3.719], [9.647, 5.033, 1.951], [7.858, 5.625, 7.536], [8.88, 2.638, 0.364], [9.799, 7.566, 6.242], [6.96, 6.204, 8.946], [0.017, 1.903, 10.595], [2.585, 3.872, 10.497], [0.923, 3.477, 0.113], [9.327, 3.227, 2.076], [0.609, 3.365, 5.502], [4.103, 2.622, 10.582], [0.489, 3.901, 2.115], [1.052, 5.011, 5.149], [9.425, 3.441, 5.384], [0.899, 2.142, 1.36]], "H": [[2.649, 8.037, 8.155], [3.724, 10.542, 6.424], [10.441, 7.563, 8.928], [3.991, 7.3, 1.596], [2.877, 8.522, 5.318], [4.83, 0.046, 10.281], [5.028, 7.343, 4.101], [2.016, 6.546, 3.523], [0.083, 8.52, 4.096], [0.551, 9.523, 7.02], [8.63, 9.516, 5.063], [9.446, 0.462, 1.728], [2.351, 9.433, 10.272]], "Si": [[7.203, 10.174, 7.044], [4.545, 5.544, 6.654], [2.717, 1.232, 1.035], [0.634, 5.466, 0.694], [6.194, 6.58, 1.692], [7.801, 6.898, 10.62], [1.182, 1.224, 5.713], [9.044, 5.388, 3.876], [7.524, 2.42, 9.566], [3.909, 1.325, 3.04], [8.665, 1.213, 7.871]]}}, "structure_relaxed_by_dft": {"cubic_cell_side_angstrom": 10.694, "positions_angstrom": {"B": [[7.16, 5.817, 4.543], [6.647, 4.454, 1.641], [3.93, 0.803, 10.006], [4.793, 4.139, 4.042], [9.467, 6.08, 7.018], [2.984, 1.558, 4.825], [5.205, 6.436, 8.594], [6.769, 5.416, 6.129], [8.325, 2.715, 6.495], [1.962, 7.884, 5.757], [1.462, 3.886, 3.765], [10.452, 1.589, 8.758], [10.571, 2.204, 2.809], [6.348, 6.762, 7.299], [1.834, 2.932, 6.794], [3.71, 4.581, 1.227], [5.896, 2.85, 4.416], [3.548, 2.532, 6.134], [10.111, 3.025, 9.684], [6.078, 0.888, 5.991], [5.763, 3.621, 2.845], [4.134, 6.299, 0.872], [7.348, 4.343, 8.861], [4.874, 3.731, 5.724], [2.701, 0.868, 8.691], [0.567, 8.403, 6.698], [10.326, 6.211, 5.139], [4.32, 0.91, 5.808], [9.852, 1.398, 1.429], [6.438, 2.863, 6.206], [1.841, 7.431, 7.464], [9.284, 5.446, 0.3], [7.169, 1.926, 4.928], [2.332, 0.056, 10.134], [1.027, 0.791, 9.401], [5.114, 3.448, 1.152], [8.297, 4.159, 1.13], [10.424, 2.051, 4.556], [8.864, 1.875, 5.208], [1.541, 6.578, 4.653], [0.0, 5.244, 8.009], [0.057, 7.095, 7.89], [2.754, 5.116, 9.19], [1.232, 4.501, 6.927], [7.024, 8.205, 6.794], [2.678, 5.545, 0.223], [10.351, 4.73, 6.257], [3.993, 3.58, 2.589], [3.585, 3.541, 9.121], [7.386, 3.917, 7.191], [4.027, 6.284, 9.781], [1.348, 1.505, 7.789], [8.704, 4.036, 10.048], [8.226, 8.49, 5.644], [4.364, 4.956, 8.587], [2.46, 6.166, 6.286], [0.348, 7.899, 5.044], [7.377, 7.529, 4.613], [5.043, 2.087, 7.068], [6.168, 5.204, 3.335], [5.521, 1.205, 4.368], [2.89, 2.412, 7.889], [6.081, 6.964, 3.65], [5.376, 5.049, 0.522], [10.302, 4.708, 9.636], [2.981, 3.066, 3.851], [5.777, 5.014, 9.558], [1.719, 5.788, 7.978], [4.353, 2.058, 8.747], [8.901, 2.877, 3.795], [9.655, 4.893, 2.01], [7.831, 5.585, 7.496], [8.841, 2.533, 0.331], [9.727, 7.581, 6.202], [6.921, 6.145, 8.911], [10.647, 1.828, 10.641], [2.576, 3.815, 10.49], [0.935, 3.352, 0.136], [9.171, 3.012, 2.143], [0.639, 3.423, 5.517], [4.156, 2.595, 10.565], [0.526, 3.766, 2.245], [1.087, 5.076, 5.189], [9.45, 3.512, 5.358], [0.882, 2.045, 1.434]], "H": [[2.567, 8.038, 8.197], [3.911, 10.574, 6.279], [10.393, 7.561, 8.936], [3.941, 7.257, 1.585], [2.799, 8.646, 5.385], [4.829, 0.05, 10.233], [4.997, 7.249, 4.101], [2.007, 6.633, 3.55], [0.102, 8.634, 4.136], [0.464, 9.539, 7.053], [8.421, 9.735, 5.395], [9.41, 0.313, 1.652], [2.186, 9.578, 10.348]], "Si": [[7.305, 10.154, 6.866], [4.507, 5.612, 6.657], [2.801, 1.333, 1.078], [0.628, 5.335, 0.78], [6.163, 6.604, 1.674], [7.752, 6.658, 10.617], [1.194, 1.243, 5.697], [9.028, 5.38, 3.9], [7.367, 2.361, 9.569], [3.993, 1.255, 3.106], [8.654, 1.176, 7.891]]}}, "run_times": ["melt and quenches on learned NEPs in LAMMPS, and an anneal on PET-MAD-S 1.6, 6 runs (109 atoms): 3,513 to 7,608 s each on 4 vCPUs (AMD EPYC, Intel Xeon).", "r²SCAN+rVV10 relaxation in VASP, 6 runs (109 atoms): 470 to 1,469 s each on 16 vCPUs (AMD EPYC, Intel Xeon).", "r²SCAN response to a field in VASP, 3 runs (109 atoms): 442 to 1,931 s each on 16 vCPUs (AMD EPYC, Intel Xeon).", "a step, with no result, 3 runs: 5,038 to 6,775 s each on 16 vCPUs (AMD EPYC).", "r²SCAN+rVV10 force constants in VASP, with no result, 2 runs: 291 to 373 s each on 16 vCPUs (AMD EPYC, Intel Xeon).", "r²SCAN+rVV10 elastic constants in VASP, 5 runs (109 atoms): 571 to 3,328 s each on 16 vCPUs (AMD EPYC, Intel Xeon).", "HSE06 levels in VASP, 4 runs (109 atoms): 58 to 74 s each on 16 vCPUs (AMD EPYC, Intel Xeon).", "r²SCAN optical spectrum in VASP, 4 runs (109 atoms): 151 to 259 s each on 16 vCPUs (AMD EPYC, Intel Xeon).", "r²SCAN+rVV10 force constants in VASP (109 atoms): 654 s on 16 vCPUs (AMD EPYC).", "r²SCAN response to a field in VASP, with no result: 130 s on 16 vCPUs (AMD EPYC).", "r²SCAN+rVV10 elastic constants in VASP, with no result: 446 s on 16 vCPUs (AMD EPYC)."]}